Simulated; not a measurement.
{"series": "Guests in Ag, on the host's site", "what_changes": "the guest", "about": "These values are gathered from the members' own records, and the series may have further members that aren't given here. A pair of members is compared in the methods that have both. The methods disagree on it if two put it in opposite orders, each by more than any stated margin, and it's otherwise too close to tell if one is within that margin. Signs are counted likewise. A percentage is null where the mean size is within the margin. Agreement between methods doesn't show that they're right.", "quantities": [{"quantity": "the solution energy from the guest's element, with the replaced atom going to its own pure element, in eV", "methods_and_checks": ["Calculated in the DFT code at 0 K, at r²SCAN's structures, which began from a learned potential's search. The other methods are single points. These solution energies haven't been checked against measurements."], "members": [{"member": "Li", "r²SCAN": -0.45, "PBEsol": -0.55, "RPBE": -0.58, "optB86b-vdW": -0.53}, {"member": "Be", "r²SCAN": 1.04, "PBEsol": 0.69, "RPBE": 1.08, "optB86b-vdW": 0.9}, {"member": "Na", "r²SCAN": 0.1, "PBEsol": 0.16, "RPBE": -0.01, "optB86b-vdW": 0.05}, {"member": "Al", "r²SCAN": -0.13, "PBEsol": -0.64, "RPBE": -0.05, "optB86b-vdW": -0.34}, {"member": "Si", "r²SCAN": 0.84, "PBEsol": 0.11, "RPBE": 0.9, "optB86b-vdW": 0.57}, {"member": "K", "r²SCAN": 1.39, "PBEsol": 1.44, "RPBE": 1.29, "optB86b-vdW": 1.23}, {"member": "Ca", "r²SCAN": -0.45, "PBEsol": -0.68, "RPBE": -0.54, "optB86b-vdW": -0.73}, {"member": "Sc", "r²SCAN": -0.53, "PBEsol": -1.01, "RPBE": -0.48, "optB86b-vdW": -0.8}, {"member": "Ti", "r²SCAN": 0.64, "PBEsol": 0.16, "RPBE": 0.67, "optB86b-vdW": 0.44}, {"member": "Fe", "r²SCAN": 1.22, "PBEsol": 1.33, "RPBE": 1.3, "optB86b-vdW": 1.38}, {"member": "Co", "r²SCAN": 1.02, "PBEsol": 1.51, "RPBE": 1.34, "optB86b-vdW": 1.49}, {"member": "Ni", "r²SCAN": 0.9, "PBEsol": 0.74, "RPBE": 0.72, "optB86b-vdW": 0.71}, {"member": "Cu", "r²SCAN": 0.42, "PBEsol": 0.36, "RPBE": 0.35, "optB86b-vdW": 0.35}, {"member": "Mo", "r²SCAN": 2.48, "PBEsol": 2.46, "RPBE": 2.54, "optB86b-vdW": 2.58}, {"member": "Ru", "r²SCAN": 1.9, "PBEsol": 1.91, "RPBE": 2.0, "optB86b-vdW": 1.94}, {"member": "Rh", "r²SCAN": 0.58, "PBEsol": 0.6, "RPBE": 0.58, "optB86b-vdW": 0.57}, {"member": "Cd", "r²SCAN": -0.2, "PBEsol": -0.35, "RPBE": -0.12, "optB86b-vdW": -0.25}, {"member": "Sb", "r²SCAN": 0.23, "PBEsol": -0.29, "RPBE": 0.27, "optB86b-vdW": 0.08}, {"member": "La", "r²SCAN": 0.11, "PBEsol": -0.24, "RPBE": -0.08, "optB86b-vdW": -0.17}, {"member": "Hf", "r²SCAN": 0.61, "PBEsol": -0.14, "RPBE": 0.6, "optB86b-vdW": 0.21}, {"member": "W", "r²SCAN": 3.61, "PBEsol": 3.1, "RPBE": 3.5, "optB86b-vdW": 3.33}, {"member": "Os", "r²SCAN": 3.01, "PBEsol": 2.73, "RPBE": 2.99, "optB86b-vdW": 2.78}, {"member": "Ir", "r²SCAN": 1.31, "PBEsol": 1.26, "RPBE": 1.34, "optB86b-vdW": 1.25}, {"member": "Bi", "r²SCAN": 0.54, "PBEsol": 0.03, "RPBE": 0.48, "optB86b-vdW": 0.33}], "agreement": {"margin": 0.05, "all methods": {"on_each_member's_sign": {"agree": 18, "disagree": 3, "too_close_to_tell": 3}, "on_each_pair's_order": {"agree": 239, "disagree": 20, "too_close_to_tell": 17}}, "PBEsol against r²SCAN": {"on_each_member's_sign": {"agree": 20, "disagree": 3, "too_close_to_tell": 1}, "on_each_pair's_order": {"agree": 248, "disagree": 16, "too_close_to_tell": 12}, "mean_difference": -0.229, "mean_absolute_difference_as_percent_of_the_mean_size": 29.4, "mean_absolute_difference_in_changes_between_members_as_percent_of_their_mean_size": 29.0}, "RPBE against r²SCAN": {"on_each_member's_sign": {"agree": 21, "disagree": 1, "too_close_to_tell": 2}, "on_each_pair's_order": {"agree": 257, "disagree": 3, "too_close_to_tell": 16}, "mean_difference": -0.00417, "mean_absolute_difference_as_percent_of_the_mean_size": 8.6, "mean_absolute_difference_in_changes_between_members_as_percent_of_their_mean_size": 10.4}, "optB86b-vdW against r²SCAN": {"on_each_member's_sign": {"agree": 22, "disagree": 1, "too_close_to_tell": 1}, "on_each_pair's_order": {"agree": 257, "disagree": 9, "too_close_to_tell": 10}, "mean_difference": -0.117, "mean_absolute_difference_as_percent_of_the_mean_size": 18.4, "mean_absolute_difference_in_changes_between_members_as_percent_of_their_mean_size": 16.6}}}, {"quantity": "the migration barrier of the guest and a vacancy as a pair, along the easiest direction, in eV", "methods_and_checks": ["Calculated in the DFT code at 0 K, at r²SCAN's structures, which began from a learned potential's search. The other methods are single points. In metals, solutes' activation energies by vacancies were on average 6% off the measured ones, and their differences 74%. That misses our mark for the differences."], "members": [{"member": "Li", "r²SCAN": 0.61, "PBEsol": 0.69, "RPBE": 0.54, "optB86b-vdW": 0.61}, {"member": "Be", "r²SCAN": 0.3, "PBEsol": 0.38, "RPBE": 0.28, "optB86b-vdW": 0.3}, {"member": "Na", "r²SCAN": 0.58, "PBEsol": 0.68, "RPBE": 0.51, "optB86b-vdW": 0.62}, {"member": "Al", "r²SCAN": 0.51, "PBEsol": 0.58, "RPBE": 0.47, "optB86b-vdW": 0.5}, {"member": "Si", "r²SCAN": 0.42, "PBEsol": 0.48, "RPBE": 0.37, "optB86b-vdW": 0.42}, {"member": "K", "r²SCAN": 0.65, "PBEsol": 0.75, "RPBE": 0.57, "optB86b-vdW": 0.67}, {"member": "Ca", "r²SCAN": 0.56, "PBEsol": 0.66, "RPBE": 0.48, "optB86b-vdW": 0.59}, {"member": "Sc", "r²SCAN": 0.59, "PBEsol": 0.69, "RPBE": 0.59, "optB86b-vdW": 0.64}, {"member": "Ti", "r²SCAN": 0.72, "PBEsol": 0.97, "RPBE": 0.78, "optB86b-vdW": 0.89}, {"member": "Fe", "r²SCAN": 0.69, "PBEsol": 0.86, "RPBE": 0.67, "optB86b-vdW": 0.78}, {"member": "Co", "r²SCAN": 0.67, "PBEsol": 0.87, "RPBE": 0.65, "optB86b-vdW": 0.77}, {"member": "Ni", "r²SCAN": 0.82, "PBEsol": 1.03, "RPBE": 0.92, "optB86b-vdW": 0.98}, {"member": "Cu", "r²SCAN": 0.61, "PBEsol": 0.71, "RPBE": 0.56, "optB86b-vdW": 0.64}, {"member": "Mo", "r²SCAN": 0.82, "PBEsol": 1.14, "RPBE": 0.88, "optB86b-vdW": 1.05}, {"member": "Ru", "r²SCAN": 1.08, "PBEsol": 1.41, "RPBE": 1.1, "optB86b-vdW": 1.31}, {"member": "Rh", "r²SCAN": 1.27, "PBEsol": 1.32, "RPBE": 1.2, "optB86b-vdW": 1.27}, {"member": "Ag (the host's own)", "r²SCAN": 0.61, "PBEsol": 0.7, "RPBE": 0.54, "optB86b-vdW": 0.64}, {"member": "Cd", "r²SCAN": 0.62, "PBEsol": 0.71, "RPBE": 0.54, "optB86b-vdW": 0.65}, {"member": "Sb", "r²SCAN": 0.65, "PBEsol": 0.75, "RPBE": 0.55, "optB86b-vdW": 0.68}, {"member": "La", "r²SCAN": 0.57, "PBEsol": 0.66, "RPBE": 0.45, "optB86b-vdW": 0.58}, {"member": "Hf", "r²SCAN": 0.94, "PBEsol": 1.0, "RPBE": 0.94, "optB86b-vdW": 0.97}, {"member": "W", "r²SCAN": 1.09, "PBEsol": 1.4, "RPBE": 1.12, "optB86b-vdW": 1.28}, {"member": "Os", "r²SCAN": 1.34, "PBEsol": 1.68, "RPBE": 1.38, "optB86b-vdW": 1.58}, {"member": "Ir", "r²SCAN": 1.49, "PBEsol": 1.53, "RPBE": 1.4, "optB86b-vdW": 1.46}, {"member": "Bi", "r²SCAN": 0.64, "PBEsol": 0.74, "RPBE": 0.54, "optB86b-vdW": 0.67}], "agreement": {"margin": 0.05, "all methods": {"on_each_member's_sign": {"agree": 25, "disagree": 0}, "on_each_pair's_order": {"agree": 230, "disagree": 4, "too_close_to_tell": 66}}, "PBEsol against r²SCAN": {"on_each_member's_sign": {"agree": 25, "disagree": 0}, "on_each_pair's_order": {"agree": 237, "disagree": 4, "too_close_to_tell": 59}, "mean_difference": 0.142, "mean_absolute_difference_as_percent_of_the_mean_size": 18.8, "mean_absolute_difference_in_changes_between_members_as_percent_of_their_mean_size": 32.3}, "RPBE against r²SCAN": {"on_each_member's_sign": {"agree": 25, "disagree": 0}, "on_each_pair's_order": {"agree": 236, "disagree": 0, "too_close_to_tell": 64}, "mean_difference": -0.0328, "mean_absolute_difference_as_percent_of_the_mean_size": 7.6, "mean_absolute_difference_in_changes_between_members_as_percent_of_their_mean_size": 21.5}, "optB86b-vdW against r²SCAN": {"on_each_member's_sign": {"agree": 25, "disagree": 0}, "on_each_pair's_order": {"agree": 235, "disagree": 2, "too_close_to_tell": 63}, "mean_difference": 0.068, "mean_absolute_difference_as_percent_of_the_mean_size": 9.4, "mean_absolute_difference_in_changes_between_members_as_percent_of_their_mean_size": 28.7}}}, {"quantity": "the activation energy with equilibrium vacancies, in eV", "methods_and_checks": ["Calculated in the DFT code at 0 K, at r²SCAN's structures, which began from a learned potential's search. The other methods are single points. In metals, solutes' activation energies by vacancies were on average 6% off the measured ones, and their differences 74%. That misses our mark for the differences."], "members": [{"member": "Li", "r²SCAN": 1.45, "PBEsol": 1.68, "RPBE": 1.17, "optB86b-vdW": 1.56}, {"member": "Be", "r²SCAN": 1.12, "PBEsol": 1.39, "RPBE": 0.87, "optB86b-vdW": 1.23}, {"member": "Na", "r²SCAN": 1.33, "PBEsol": 1.55, "RPBE": 1.06, "optB86b-vdW": 1.47}, {"member": "Al", "r²SCAN": 1.31, "PBEsol": 1.62, "RPBE": 1.04, "optB86b-vdW": 1.45}, {"member": "Si", "r²SCAN": 1.16, "PBEsol": 1.46, "RPBE": 0.92, "optB86b-vdW": 1.3}, {"member": "K", "r²SCAN": 1.05, "PBEsol": 1.29, "RPBE": 0.8, "optB86b-vdW": 1.2}, {"member": "Ca", "r²SCAN": 1.22, "PBEsol": 1.48, "RPBE": 0.96, "optB86b-vdW": 1.39}, {"member": "Sc", "r²SCAN": 1.42, "PBEsol": 1.74, "RPBE": 1.2, "optB86b-vdW": 1.59}, {"member": "Ti", "r²SCAN": 1.55, "PBEsol": 1.99, "RPBE": 1.4, "optB86b-vdW": 1.83}, {"member": "Fe", "r²SCAN": 1.52, "PBEsol": 1.87, "RPBE": 1.29, "optB86b-vdW": 1.72}, {"member": "Co", "r²SCAN": 1.52, "PBEsol": 1.84, "RPBE": 1.28, "optB86b-vdW": 1.69}, {"member": "Ni", "r²SCAN": 1.64, "PBEsol": 2.0, "RPBE": 1.55, "optB86b-vdW": 1.91}, {"member": "Cu", "r²SCAN": 1.44, "PBEsol": 1.69, "RPBE": 1.18, "optB86b-vdW": 1.57}, {"member": "Mo", "r²SCAN": 1.67, "PBEsol": 2.15, "RPBE": 1.51, "optB86b-vdW": 1.98}, {"member": "Ru", "r²SCAN": 1.91, "PBEsol": 2.35, "RPBE": 1.72, "optB86b-vdW": 2.22}, {"member": "Rh", "r²SCAN": 2.1, "PBEsol": 2.29, "RPBE": 1.84, "optB86b-vdW": 2.2}, {"member": "Ag (the host's own)", "r²SCAN": 1.45, "PBEsol": 1.7, "RPBE": 1.17, "optB86b-vdW": 1.59}, {"member": "Cd", "r²SCAN": 1.4, "PBEsol": 1.69, "RPBE": 1.11, "optB86b-vdW": 1.56}, {"member": "Sb", "r²SCAN": 1.28, "PBEsol": 1.6, "RPBE": 1.03, "optB86b-vdW": 1.45}, {"member": "La", "r²SCAN": 1.0, "PBEsol": 1.29, "RPBE": 0.81, "optB86b-vdW": 1.18}, {"member": "Hf", "r²SCAN": 1.75, "PBEsol": 2.05, "RPBE": 1.54, "optB86b-vdW": 1.92}, {"member": "W", "r²SCAN": 1.91, "PBEsol": 2.4, "RPBE": 1.73, "optB86b-vdW": 2.21}, {"member": "Os", "r²SCAN": 2.15, "PBEsol": 2.65, "RPBE": 1.98, "optB86b-vdW": 2.49}, {"member": "Ir", "r²SCAN": 2.29, "PBEsol": 2.5, "RPBE": 2.02, "optB86b-vdW": 2.38}, {"member": "Bi", "r²SCAN": 1.23, "PBEsol": 1.54, "RPBE": 0.98, "optB86b-vdW": 1.39}], "agreement": {"margin": 0.05, "all methods": {"on_each_member's_sign": {"agree": 25, "disagree": 0}, "on_each_pair's_order": {"agree": 266, "disagree": 4, "too_close_to_tell": 30}}, "PBEsol against r²SCAN": {"on_each_member's_sign": {"agree": 25, "disagree": 0}, "on_each_pair's_order": {"agree": 269, "disagree": 4, "too_close_to_tell": 27}, "mean_difference": 0.318, "mean_absolute_difference_as_percent_of_the_mean_size": 21.0, "mean_absolute_difference_in_changes_between_members_as_percent_of_their_mean_size": 25.4}, "RPBE against r²SCAN": {"on_each_member's_sign": {"agree": 25, "disagree": 0}, "on_each_pair's_order": {"agree": 272, "disagree": 0, "too_close_to_tell": 28}, "mean_difference": -0.228, "mean_absolute_difference_as_percent_of_the_mean_size": 15.1, "mean_absolute_difference_in_changes_between_members_as_percent_of_their_mean_size": 13.8}, "optB86b-vdW against r²SCAN": {"on_each_member's_sign": {"agree": 25, "disagree": 0}, "on_each_pair's_order": {"agree": 270, "disagree": 2, "too_close_to_tell": 28}, "mean_difference": 0.184, "mean_absolute_difference_as_percent_of_the_mean_size": 12.2, "mean_absolute_difference_in_changes_between_members_as_percent_of_their_mean_size": 20.3}}}, {"quantity": "the binding energy of the lowest pair of the guest and a vacancy, positive where they attract, in eV", "methods_and_checks": ["Calculated in the DFT code at 0 K, at r²SCAN's structures, which began from a learned potential's search. The other methods are single points. In metals, solutes' activation energies by vacancies were on average 6% off the measured ones, and their differences 74%. That misses our mark for the differences."], "members": [{"member": "Li", "r²SCAN": 0.0, "PBEsol": 0.0, "RPBE": 0.0, "optB86b-vdW": 0.0}, {"member": "Be", "r²SCAN": 0.03, "PBEsol": -0.02, "RPBE": 0.05, "optB86b-vdW": 0.01}, {"member": "Na", "r²SCAN": 0.09, "PBEsol": 0.12, "RPBE": 0.09, "optB86b-vdW": 0.1}, {"member": "Al", "r²SCAN": 0.04, "PBEsol": -0.05, "RPBE": 0.06, "optB86b-vdW": 0.0}, {"member": "Si", "r²SCAN": 0.1, "PBEsol": 0.01, "RPBE": 0.08, "optB86b-vdW": 0.07}, {"member": "K", "r²SCAN": 0.45, "PBEsol": 0.45, "RPBE": 0.41, "optB86b-vdW": 0.41}, {"member": "Ca", "r²SCAN": 0.19, "PBEsol": 0.17, "RPBE": 0.15, "optB86b-vdW": 0.15}, {"member": "Sc", "r²SCAN": 0.02, "PBEsol": -0.05, "RPBE": 0.03, "optB86b-vdW": -0.01}, {"member": "Ti", "r²SCAN": 0.01, "PBEsol": -0.03, "RPBE": 0.01, "optB86b-vdW": 0.0}, {"member": "Fe", "r²SCAN": 0.0, "PBEsol": -0.02, "RPBE": 0.02, "optB86b-vdW": 0.01}, {"member": "Co", "r²SCAN": 0.0, "PBEsol": 0.02, "RPBE": 0.01, "optB86b-vdW": 0.02}, {"member": "Ni", "r²SCAN": 0.02, "PBEsol": 0.03, "RPBE": 0.01, "optB86b-vdW": 0.02}, {"member": "Cu", "r²SCAN": 0.01, "PBEsol": 0.01, "RPBE": 0.01, "optB86b-vdW": 0.01}, {"member": "Mo", "r²SCAN": 0.0, "PBEsol": -0.01, "RPBE": 0.0, "optB86b-vdW": 0.01}, {"member": "Ru", "r²SCAN": 0.01, "PBEsol": 0.04, "RPBE": 0.01, "optB86b-vdW": 0.04}, {"member": "Rh", "r²SCAN": 0.02, "PBEsol": 0.02, "RPBE": -0.01, "optB86b-vdW": 0.01}, {"member": "Cd", "r²SCAN": 0.05, "PBEsol": 0.01, "RPBE": 0.07, "optB86b-vdW": 0.04}, {"member": "Sb", "r²SCAN": 0.21, "PBEsol": 0.14, "RPBE": 0.16, "optB86b-vdW": 0.18}, {"member": "La", "r²SCAN": 0.41, "PBEsol": 0.36, "RPBE": 0.28, "optB86b-vdW": 0.35}, {"member": "Hf", "r²SCAN": 0.03, "PBEsol": -0.06, "RPBE": 0.03, "optB86b-vdW": -0.01}, {"member": "W", "r²SCAN": 0.02, "PBEsol": -0.01, "RPBE": 0.02, "optB86b-vdW": 0.01}, {"member": "Os", "r²SCAN": 0.03, "PBEsol": 0.03, "RPBE": 0.04, "optB86b-vdW": 0.03}, {"member": "Ir", "r²SCAN": 0.04, "PBEsol": 0.03, "RPBE": 0.02, "optB86b-vdW": 0.03}, {"member": "Bi", "r²SCAN": 0.26, "PBEsol": 0.2, "RPBE": 0.19, "optB86b-vdW": 0.22}], "agreement": {"margin": 0.05, "all methods": {"on_each_member's_sign": {"agree": 6, "disagree": 0, "too_close_to_tell": 18}, "on_each_pair's_order": {"agree": 111, "disagree": 1, "too_close_to_tell": 164}}, "PBEsol against r²SCAN": {"on_each_member's_sign": {"agree": 6, "disagree": 0, "too_close_to_tell": 18}, "on_each_pair's_order": {"agree": 116, "disagree": 0, "too_close_to_tell": 160}, "mean_difference": -0.0271, "mean_absolute_difference_as_percent_of_the_mean_size": 40.7, "mean_absolute_difference_in_changes_between_members_as_percent_of_their_mean_size": 36.8}, "RPBE against r²SCAN": {"on_each_member's_sign": {"agree": 7, "disagree": 0, "too_close_to_tell": 17}, "on_each_pair's_order": {"agree": 124, "disagree": 0, "too_close_to_tell": 152}, "mean_difference": -0.0125, "mean_absolute_difference_as_percent_of_the_mean_size": 25.5, "mean_absolute_difference_in_changes_between_members_as_percent_of_their_mean_size": 29.1}, "optB86b-vdW against r²SCAN": {"on_each_member's_sign": {"agree": 7, "disagree": 0, "too_close_to_tell": 17}, "on_each_pair's_order": {"agree": 126, "disagree": 0, "too_close_to_tell": 150}, "mean_difference": -0.0142, "mean_absolute_difference_as_percent_of_the_mean_size": 24.5, "mean_absolute_difference_in_changes_between_members_as_percent_of_their_mean_size": 22.2}}}]}